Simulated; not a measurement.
{"formula": "Ga5Al3", "space_group": "C2/m", "property": "Bader charges", "method": {"name": "r²SCAN, with Bader's analysis of the density", "program": "our DFT code", "known_error": "In our tests on over 100 crystals, our DFT code's and VASP's mean charges of an element differed by 0.01 e in the median, and by about 0.3 e at most, in perchlorates, where our DFT code's match a calculation with all the electrons."}, "notes": ["Sites are numbered by element in the order of the structure's list, and are given only where an element's atoms differ by 0.05 e or more.", "A Bader charge is not an oxidation state: in a salt it's usually smaller, and in an alloy it also counts how the atoms share the space.", "Our own script averages the atoms' charges, and gives any maximum of the density on a bond between two like atoms of a non-metal or metalloid to those atoms.", "Electrons between the atoms, as in an electride, count as an atom's unless the density has a maximum there."], "structure": {"cell": {"a": 8.904, "b": 4.14, "c": 8.241, "beta": 117.44}, "sites": [["Ga", "2a", 0, 0, 0], ["Ga", "4i", 0.2476, 0, 0.8706], ["Ga", "4i", 0.2522, 0, 0.3795], ["Al", "2c", 0, 0, 0.5], ["Al", "4i", 0.4984, 0, 0.2489]], "relaxed_in": "r²SCAN", "starting_structure": "a calculated one from the Alexandria database"}, "values": {"mean_charges_e": {"Ga": -0.36, "Al": 0.6}, "charges_of_unlike_sites_e": {"Ga1": -0.16, "Ga2": -0.36, "Ga3": -0.45}, "mean_basin_volumes_Å3": {"Ga": 18.5, "Al": 14.1}}, "ground_state": {"method": "r²SCAN", "program": "our DFT code", "energy_above_hull_meV_per_atom": 112, "magnetic_order": "none"}, "notes_on_the_results": {"notes": ["The remaining notes are on the crystal's structure and ground state.", "The crystal's relaxation began in space group P-1 with 8 atoms in the primitive cell, and ended within 0.03 Å of the higher symmetry of space group C2/m."]}, "run_times": {"this_property": ["Our DFT code, r²SCAN single point with Bader charges (8 atoms, 720 k-points): 16 s on 16 vCPUs (AMD EPYC)."]}}